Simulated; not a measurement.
{"formula": "BaAgCuSe2", "space_group": "Cmme", "property": "spin–orbit splittings at the band edges", "method": {"name": "r²SCAN with spin–orbit coupling", "program": "dft", "known_error": "In our tests on 11 semiconductors with no atom heavier than tellurium, r²SCAN's split-off energies were typically 5% under the measured ones (in Carrier and Wei, arXiv:cond-mat/0403409), while its gaps are usually too narrow, and its spin splittings have had only one test against measurement (Sakano et al., arXiv:1205.3005)."}, "notes": ["The bands, and so the gap, were made self-consistent with spin–orbit coupling, with no atom moved.", "The crystal has an inversion, which with time reversal keeps every level twofold, so no band's spins are split.", "Coordinates of k are in the reciprocal axes of the conventional cell.", "The remaining notes are on the crystal's structure and ground state.", "r²SCAN+rVV10 puts Cu's and Ag's filled d levels too high, so such a compound's gap is typically 0.6 to 1.1 eV too narrow, and can close."], "values": {"r²SCAN_gap_without_the_coupling_eV": 1.23, "r²SCAN_gap_with_the_coupling_eV": 1.23, "valence_top_at": "zone-boundary point k = (0, 0, 0.5)", "conduction_bottom_at": "zone-boundary point k = (0, 1, 0)", "valence_spin_splitting_meV": 0, "valence_spin_splitting_coefficient_α_eV_Å": 0, "conduction_spin_splitting_meV": 0, "conduction_spin_splitting_coefficient_α_eV_Å": 0}, "structure": {"cell": {"a": 5.942, "b": 14.161, "c": 5.688}, "sites": [["Ag", "4a", 0.25, 0, 0], ["Ba", "4g", 0, 0.25, 0.245], ["Cu", "4d", 0, 0, 0.5], ["Se", "8m", 0, 0.1277, 0.7432]], "relaxed_in": "r²SCAN+rVV10", "starting_structure": "a calculated one from the Alexandria database"}, "ground_state": {"method": "r²SCAN+rVV10", "program": "dft", "energy_above_hull_meV_per_atom": 55, "magnetic_order": "none"}, "notes_on_the_results": {"notes": ["Without the coupling, neither edge is a threefold level that lies clear of the other bands, so no split-off energy is given."]}, "run_times": {"this_property": ["r²SCAN single point, 2 runs (10 atoms): 8 s (36 k-points) and 17 s (160 k-points) on 4 vCPUs (Intel Xeon).", "r²SCAN single point with band energies, 3 runs (10 atoms, 36 k-points): from 11 s (bands at 22 k-points) to 21 s (bands at 63 k-points) on 4 vCPUs, summing to 51 s.", "r²SCAN+SOC single point with band energies (10 atoms, 36 k-points, with a search for the band edges over many further k-points): 16 s on 16 vCPUs (AMD EPYC).", "Together these used 9.3 vCPU-minutes."]}}